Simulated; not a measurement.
{"formula": "Rb2NiNp3O12", "space_group": "R-3m", "property": "magnetic ground state among collinear orders", "method": {"name": "r²SCAN", "program": "dft", "known_error": "On compounds of Ce, Yb and the actinides in our tests, it told rightly whether a magnet has a net moment or is an antiferromagnet in 29 of 41, and gave moments to 30 of 43 that have no magnetic order."}, "notes": ["The moments are spins alone, and a site's is that within a sphere whose radius is about 0.4 of its atom's shortest bond.", "The values with spin–orbit coupling rest on a further run, with no atom moved and the spins started along c. All the others leave it out. A small change in an actinide's spin doesn't show that the coupling matters little.", "A partly filled 5f shell has several states in r²SCAN, and a calculation can end in one that is up to 0.1 eV per atom above the lowest, with another gap and another ranking of the magnetic orders.", "The moments on neptunium are the spins alone, without the orbital moment, which opposes the spin and is usually as large or larger. The real moments on neptunium, and their order, may be quite different, or they may vanish.", "r²SCAN puts the filled 5f levels of neptunium too high and the empty ones too low, so the real gap may be much wider than r²SCAN's, as it was by 1.5 to 2 eV in our tests of three dioxides.", "The ground state's two gaps alone don't show whether spin–orbit coupling has inverted the bands.", "With spin–orbit coupling a gap in r²SCAN is usually too narrow, unless the bands are inverted, so it needn't be nearer the real one than the gap without."], "caution": "Some of these results are doubtful; see the notes after them.", "values": {"magnetic_order": "ferromagnetic", "kind_of_order_is_decided_in_this_method": true, "net_moment_μB_per_formula_unit": 3.0, "magnetisation_T": 0.11, "site_moments_μB": {"Ni": 1.59, "Np": [0.93, 0.06]}, "with_spin_orbit": {"sizes_of_spin_moments_μB": {"Ni": 1.58, "Np": {"from": 0.06, "to": 0.86}}, "net_spin_moment_μB_per_formula_unit": 2.94}, "without_it_on_the_same_k_points": {"sizes_of_spin_moments_μB": {"Ni": 1.59, "Np": {"from": 0.06, "to": 0.93}}, "net_spin_moment_μB_per_formula_unit": 3.0}, "list_of_orders_from_another_structure_or_filling": [{"order": "parallel spins", "energy_meV_per_magnetic_atom": 0}, {"order": "spins opposed in none of the Ni–Np pairs at 3.64 Å, half at 6.65 Å and half of the Ni–Ni pairs at 7.32 Å", "energy_meV_per_magnetic_atom": 2.4}, {"order": "spins opposed in none of the Ni–Np pairs at 3.64 Å, all at 6.65 Å and all of the Ni–Ni pairs at 7.32 Å", "energy_meV_per_magnetic_atom": 4.9}, {"order": "spins opposed in all of the Ni–Np pairs at 3.64 Å, all at 6.65 Å and none of the Ni–Ni pairs at 7.32 Å", "energy_meV_per_magnetic_atom": 13.8}]}, "structure": {"cell": {"a": 7.84, "c": 17.218}, "sites": [["Rb", "6c", 0, 0, 0.3726], ["Ni", "3a", 0, 0, 0], ["Np", "9d", 0.5, 0, 0.5], ["O", "18h", 0.1232, 0.8768, 0.9362], ["O", "18h", 0.1293, 0.8707, 0.1953]], "relaxed_in": "r²SCAN", "starting_structure": "a calculated one from the Alexandria database"}, "ground_state": {"method": "r²SCAN", "program": "dft", "energy_above_hull_meV_per_atom": 51}, "notes_on_the_results": {"notes": ["By their coarse meshes of k-points, the list's energies can be several meV off.", "The runs in the list of orders had another structure, spin state or filling of the orbitals than the ground state, so their energies don't measure the coupling of its spins.", "The pairs that O bridges at over 140° are Ni–O–Np at 3.65 Å (142°).", "This is the lowest state found from 23 collinear starts. The list's distances and energies, per magnetic atom, are from rougher runs with fewer k-points, on one structure close to the final one. With the two compared states relaxed and with the full k-points, the best other state lies 2.5 meV per magnetic atom higher. The list leaves out further states, from +8.5 up. The atoms that count as magnetic here are all of the Ni and 1/3 of the Np.", "Parallel spins gain 96 meV per magnetic atom on leaving the crystal's symmetry, under which the electrons share a degenerate level's orbitals equally. That comes from filling some of those orbitals rather than others, together with the distortion, and mostly from the filling if the atoms hardly move.", "A distortion to a lower symmetry strains the crystal by up to 0.6% and shifts atoms by up to 0.07 Å, which is averaged out in the structure that is given. Before that averaging, 2/3 of Np has 6 O (2 at 1.87, 2 at 2.06 and 2 at 2.12 Å) and 1/3 has 6 O (2 at 1.87 and 4 at 2.17 Å)."]}}